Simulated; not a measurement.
{"formula": "Ga2AlN3", "space_group": "Imm2", "property": "surface energy and band edges", "of": {"face": "(1 3 2)", "terminations": ["Ga2AlN3, with Ga2AlN3 at 1.57 Å beneath it as cut", "Ga2AlN3, with Ga2AlN3 at 1.57 Å beneath it as cut"]}, "method": {"name": "r²SCAN on a slab, with HSE06 for the band edges that are marked so", "program": "dft", "known_error": "In our tests on ten faces, ionisation energies were on average 0.4 eV off in HSE06 and 0.8 in r²SCAN, and up to 1.1 and 1.7 too low (MgO), and seven faces' affinities 0.3 and 0.4 eV off on average, and up to 0.9 and 1.2; the surface energy is untested."}, "notes": ["The band edges are the crystal's own, and leave out the face's states in the gap, which either side may hold.", "The slab's two sides end in the same planes, but their atoms may lie differently, so its energy and stress are their means, and any pair of numbers has one for each.", "The slab is bare and stoichiometric. A learned potential (PET-OMat) chose its cut and starting positions, from which r²SCAN relaxed it, with its middle held. A reconstruction may have been missed.", "The remaining notes are on the crystal's structure and ground state.", "The gap in r²SCAN is typically 20 to 30% too narrow, by our tests."], "structure": {"cell": {"a": 3.151, "b": 9.453, "c": 4.451}, "sites": [["Ga", "4d", 0, 0.3341, 0], ["Al", "2a", 0, 0, 0.0011], ["N", "2b", 0, 0.5, 0.7377], ["N", "4d", 0, 0.1627, 0.7565]], "relaxed_in": "r²SCAN", "starting_structure": "a calculated one from the Alexandria database", "slab": {"atoms": 66, "thickness_A": 17.3, "surface_cell": {"a": 5.46, "b": 7.72, "gamma": 90.0}}}, "values": {"mean_surface_energy_J_per_m2": 2.19, "ionisation_energy_eV": [6.17, 6.14], "electron_affinity_eV": [3.21, 3.18], "ionisation_energy_hse06_eV": [6.62, 6.6], "electron_affinity_hse06_eV": [2.86, 2.83], "filled_surface_states_above_valence_top_eV": 0.24, "empty_surface_states_below_conduction_bottom_eV": 0.24, "mean_tensile_surface_stress_averaged_over_directions_N_per_m": -0.7, "outer_atoms_move_out_from_slab_middle_A": [{"N": 0.0, "Ga": -0.2, "Al": -0.21}, {"N": 0.01, "Ga": -0.19, "Al": -0.21}]}, "ground_state": {"method": "r²SCAN", "program": "dft", "energy_above_hull_meV_per_atom": 13, "magnetic_order": "none"}, "notes_on_the_results": {"notes": ["The cut breaks 9.5 Ga–N (1.95 Å) and 4.8 Al–N (1.88 to 1.90 Å) bonds per nm², for the two new faces together."]}, "run_times": {"this_property": ["The learned potential PET-OMat, first guess at the structure, which DFT may not use (6 atoms): 18 s on 4 vCPUs (Intel Xeon).", "The learned potential PET-OMat, screening and relaxations of candidate slabs, 4 runs (at most 128 atoms): from 28 s (1 face) to 5.0 min (14 faces) on 16 vCPUs, summing to 7.2 min.", "r²SCAN relaxation in a fixed cell, 2 runs (cell with vacuum, 5 steps): 17 s (18 atoms, 24 k-points) and 1.9 min (42 atoms, 8 k-points) on 4 vCPUs (Intel Xeon).", "r²SCAN single point, 5 runs: from 5 s (6 atoms, 192 k-points) to 1.7 min (42 atoms, 15 k-points, cell with vacuum) on 4 vCPUs (Intel Xeon), summing to 2.6 min.", "r²SCAN relaxation in a fixed cell, 4 runs (cell with vacuum): from 13 s (30 atoms, 24 k-points, 4 steps) to 27 s (66 atoms, 9 k-points, 4 steps) on 16 vCPUs (AMD EPYC), summing to 72 s.", "r²SCAN single point, 5 runs: from 10 s (18 atoms, 12 k-points, cell with vacuum) to 30 s (30 atoms, 35 k-points, cell with vacuum) on 4 vCPUs (AMD EPYC), summing to 1.7 min.", "r²SCAN single point, 7 runs: from 16 s (42 atoms, 12 k-points, cell with vacuum) to 2.1 min (72 atoms, 90 k-points, cell with vacuum) on 16 vCPUs (AMD EPYC), summing to 4.7 min.", "r²SCAN single point with band energies, 3 runs (cell with vacuum): from 27 s (30 atoms, 35 k-points, bands at 44 k-points) to 65 s (66 atoms, 12 k-points, bands at 29 k-points) on 16 vCPUs (AMD EPYC), summing to 2.4 min.", "r²SCAN single point with band energies (6 atoms, 135 k-points, bands at 1 k-point): 5 s on 4 vCPUs (AMD EPYC).", "HSE06 single point (6 atoms, 135 k-points): 6 s on 16 vCPUs (AMD EPYC 9R45).", "HSE06 single point, 3 runs (cell with vacuum): from 17 s (18 atoms, 12 k-points) to 58 s (42 atoms, 6 k-points) on 16 vCPUs (AMD EPYC), summing to 2.1 min.", "Together these used 5.2 vCPU-hours.", "These runs were for 4 cuts of its faces together."]}}